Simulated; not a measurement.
{"formula": "Pd4GaSn", "space_group": "Pnma", "property": "plasma frequency and Fermi velocity", "method": {"name": "r²SCAN", "program": "The DFT code and BoltzTraP2 26.3.1", "known_error": "In our tests on 28 metals, its plasma frequencies missed the measured ones by 13% in the median and were mostly too high, most of all in the magnets Fe and FeSn, at 1.7 and 2.6 times the measured."}, "notes": ["BoltzTraP2 interpolated the bands from 1710 irreducible k-points. The sums over the Fermi surface are at 300 K, without spin–orbit coupling. The plasma frequency is Drude's, unscreened. All electrons are taken to have one mean free path λ, which isn't calculated. Correlations that make electrons heavier are left out."], "structure": {"cell": {"a": 6.978, "b": 3.441, "c": 16.032}, "sites": [["Pd", "4c", 0.0091, 0.25, 0.0673], ["Pd", "4c", 0.0512, 0.25, 0.7927], ["Pd", "4c", 0.1286, 0.25, 0.5537], ["Pd", "4c", 0.1302, 0.25, 0.3437], ["Ga", "4c", 0.2544, 0.25, 0.9454], ["Sn", "4c", 0.2609, 0.25, 0.1869]], "relaxed_in": "r²SCAN", "starting_structure": "a calculated one from the Alexandria database"}, "values": {"plasma_frequency_eV": 4.89, "rms_fermi_velocity_1e5_m_per_s": 6.71, "resistivity_times_mean_free_path_1e-16_ohm_m2": 14.5, "lowest_plasma_frequency_eV": 4.42, "highest_plasma_frequency_eV": 5.38, "resistivity_times_mean_free_path_along_best_axis_1e-16_ohm_m2": 11.6, "resistivity_times_mean_free_path_along_worst_axis_1e-16_ohm_m2": 18.1}, "ground_state": {"method": "r²SCAN", "program": "dft", "energy_above_hull_meV_per_atom": 20, "magnetic_order": "none"}, "notes_on_the_results": {"notes": ["The plasma frequency is 5.38 eV along b, 4.82 along a and 4.42 along c, with a root mean square of 4.89. On their own k-mesh, these sums have 0.33 states per eV and atom at the Fermi level.", "The resistivity times λ is 11.6 × 10⁻¹⁶ Ω m² along b, 15.2 along a and 18.1 along c, with a harmonic mean of 14.5."]}, "run_times": {"this_property": ["r²SCAN single point with band energies, 2 runs (24 atoms, 120 k-points): 68 s (bands at 112 k-points) and 1.9 min (bands at 51 k-points) on 4 vCPUs.", "r²SCAN single point with band energies, 6 runs (24 atoms, 120 k-points): from 95 s to 2.5 min (both of those: bands at 320 k-points) on 16 vCPUs (Intel Xeon), summing to 12 min.", "r²SCAN single point with band energies, 5 runs (24 atoms, 120 k-points): from 5 s (bands at 340 k-points) to 5 s (bands at 427 k-points) on one H100 GPU, summing to 25 s.", "BoltzTraP2, band interpolation and Boltzmann transport, 5 runs (24 atoms, 9 bands): from 5 s (51 irreducible k-points) to 20 s (1,710 irreducible k-points) on 4 vCPUs (Intel Xeon), summing to 46 s.", "Together these used 3.4 vCPU-hours and 25 s of an H100."]}}